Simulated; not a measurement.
{"formula": "CoFeO(PO4)", "space_group": "Pnma", "property": "effective masses", "method": {"name": "r²SCAN+U without spin–orbit coupling or phonons, as the bare bands' conductivity masses, averaged over each edge's carriers at 300 K", "program": "The DFT code and BoltzTraP2 26.3.1"}, "notes": ["A carrier's mass is the harmonic mean over directions.", "The distance to the next band is the least at one k-point, among the states within 0.1 eV of the edge.", "The moments are held in their order, which a real crystal may have lost at 300 K. Another order, even of nearly the same energy, can halve or double a heavy mass.", "Values are capped at 50 mₑ. A heavier mass is only rough, and the interpolation's noise can make it far too light.", "These masses can depend strongly on the U, and with the same U two codes differed by a quarter in one of our tests. Real carriers in such a crystal may hop as small polarons, which are left out.", "Coordinates of k are in the reciprocal axes of the conventional cell.", "The remaining notes are on the crystal's structure and ground state.", "In our tests on oxides, the gap in r²SCAN with a U missed measured ones by 0.5 eV on average, and was about as often too wide as too narrow.", "r²SCAN+U can choose the wrong magnetic order, or give one to a crystal that really has none."], "caution": "Some of these results are doubtful; see the notes after them.", "structure": {"cell": {"a": 7.251, "b": 6.474, "c": 7.474}, "sites": [["Co", "4a", 0, 0, 0], ["Fe", "4c", 0.1486, 0.25, 0.2879], ["P", "4c", 0.3751, 0.25, 0.8625], ["O", "4c", 0.0489, 0.25, 0.5248], ["O", "4c", 0.201, 0.25, 0.9821], ["O", "4c", 0.4002, 0.25, 0.3527], ["O", "8d", 0.1299, 0.5587, 0.2398]], "relaxed_in": "r²SCAN+U (U = 2.3 eV on Co and 2.5 eV on Fe)", "starting_structure": "a measured one from the Crystallography Open Database"}, "values": {"electron_mass_mₑ": 29, "electron_masses_by_direction_mₑ": {"along b": 11, "along c": "over 50", "along a": "over 50"}, "electron_density_of_states_mass_mₑ": 24, "effective_density_of_conduction_states_at_300_K_per_cm3": 2.9e+21, "conduction_bottom_at": "near k = (0.5, 0.27, 0.5)", "distance_to_the_next_conduction_band_of_its_spin_eV": 0.0, "hole_mass_mₑ": 7.6, "hole_masses_by_direction_mₑ": {"along b": 4.1, "along a": 12, "along c": 16}, "hole_density_of_states_mass_mₑ": 12, "effective_density_of_valence_states_at_300_K_per_cm3": 9.9e+20, "valence_top_at": "Γ", "distance_to_the_next_valence_band_of_its_spin_eV": 0.0}, "ground_state": {"method": "r²SCAN+U", "program": "dft", "energy_above_hull_meV_per_atom": 0, "magnetic_order": "antiferromagnetic"}, "notes_on_the_results": {"notes": ["Electrons, whose edge lies at a point near k = (0.5, 0.27, 0.5): 10.8 mₑ along b, 98 along c and 560 along a, with a harmonic mean of 28.7. Their density-of-states mass, with all bands and valleys, is 23.9 mₑ. At the edge's own wavevector, the next band of its spin lies 0.10 eV higher. Among the states within 0.1 eV of the edge, that vertical distance falls to zero.", "HSE06 puts the valence top at zone-boundary point k = (0.5, 0, 0.5), so the holes' masses may differ from these."], "on_the_method": {"known_error": "We have no test on magnets or on bands as narrow as its electrons' and holes', whose masses depend strongly on the functional and the U, and whose real carriers often hop as small polarons."}}, "run_times": {"this_property": ["r²SCAN+U single point with band energies, 6 runs (32 atoms, 120 k-points, spin-polarised): from 29 s (bands at 1 k-point) to 1.9 min (bands at 320 k-points) on 16 vCPUs (AMD EPYC), summing to 7.2 min.", "BoltzTraP2, band interpolation and Boltzmann transport (32 atoms, 24 bands, 562 irreducible k-points): 9 s on 4 vCPUs (AMD EPYC).", "Together these used 1.9 vCPU-hours."]}}